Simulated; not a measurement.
{"material": "amorphous SiO₂/largely crystalline HfO₂ with an oxide layer of 75% Sn and 25% Mo", "family": "dipole layers between amorphous silica and largely crystalline hafnia", "design": {"dopant": "Sn", "codopant": "Mo", "share": 25}, "added_cations_1e14_per_cm2": {"Mo": 1.81, "Sn": 5.44}, "method": "Learned potentials made this structure. NEP89 quenched the two films, and PET-MAD relaxed them, and then, with every mass set to 25 u, melted the middle of the stack at 5000 K, held it at 3200 K for 4.5 ps, cooled it to 1400 K in 9 ps and then to 100 K, and relaxed it. r²SCAN at 500 eV (PAW, Γ point, dipole correction) then relaxed it for up to 12 steps, towards 0.12 eV/Å. Atoms tagged 0 stayed where the potentials put them, and those tagged 2 moved as one body. The undoped stacks' and crystalline oxides' values were calculated beforehand in the DFT code, with the same PAW files. A threshold shift is the vacuum step of a blank, which is the same stack with a layer of HfO₂, less this stack's.", "check_against_measurements": "This method missed its check: for six elements, differences between mean shifts were 0.32 V off, where 0.25 was allowed and predicting no change gives 0.44. That supports a large change's direction, and not its size. The other quantities are unchecked. No measured shift was compared for Mo. No measured shift was compared for Sn.", "limits": "There is no silicon channel, gate metal or fixed charge, and the layer was put at the interface by hand. The potentials have no explicit long-range electrostatics. PET-MAD's energies favour large dipoles more than r²SCAN's do, so it probably exaggerates differences between layers. The slab's free faces can set its gap. The melt's height is fixed by an assumed volume for each oxide, which the added thickness mostly repeats.", "note": "This is one small glass. Its step scatters from glass to glass by 0.6 to 1.2 V, depending on the layer, so only the mean of many is a prediction. A state's shares are as the DFT code divides it among the atoms, and another division would give other shares.", "zero_of_the_shifts": "The blank only adds HfO₂ to HfO₂, which should shift nothing, yet its vacuum step lies 0.26 ± 0.05 V from that of the stack with no layer, for an unknown cause. So the zero of these shifts is unsure by about that much, and those from the blank were mostly more negative than the measured ones. This layer's mean shift is negative from the blank and positive from the stack with no layer, so the calculation doesn't show which way it moves a threshold.", "threshold_shift_of_all_cells_V": {"mean": -0.128, "standard_error": 0.074, "cells": 120, "mean_from_the_stack_with_no_layer": 0.146}, "r2SCAN": {"vacuum_step_hafnia_less_silica_eV": -1.224, "slab_gap_eV": 2.831, "highest_filled_state_shares": {"Si": 0.0, "O": 0.94, "Hf": 0.04, "Sn": 0.02, "Mo": 0.0}, "lowest_empty_state_shares": {"Si": 0.02, "O": 0.51, "Hf": 0.03, "Sn": 0.25, "Mo": 0.2}, "threshold_shift_V": 0.373, "largest_force_left_eV_per_angstrom": 0.081, "dopants": {"Mo": {"effective_coordination_number": 3.94, "oxygen_bond_angstrom": 1.772, "share_of_its_oxygens_on_Si": 0.12, "share_of_its_oxygens_on_Hf": 0.38}, "Sn": {"effective_coordination_number": 4.41, "oxygen_bond_angstrom": 1.979, "share_of_its_oxygens_on_Si": 0.5, "share_of_its_oxygens_on_Hf": 0.32}}, "Si_O_Si_bridges": 42, "oxygens_on_one_Si": 12, "O_O_bonds": 0}, "structure_from_the_learned_potentials": {"cell_angstrom": [10.5, 10.5, 30.0], "elements": "Si O Si O O O O O O Si O O O O Si Si O Si O Si O O O O Si O Si Si O O Si O O Si Si Si O O O Si O Si O O O Si Si Si Si O O O O O O O O O O O Si Si O O Si O O Si O O O O O O O Hf Hf O O Hf O O O Hf O O Hf O Hf O O Hf O Hf O O Hf Hf O O Hf O O Hf O O O O Hf Hf Hf O O O O O Hf O Hf O O O O O O O O Hf Hf O O O Hf Hf Hf O O O O O O Hf Hf O O O Sn Sn O O O O O Sn Mo O Sn O O O O O Sn Mo O Sn O O O O", "tags": "00010100001101010001111001111001111101100101001000011001000111011110001111212111112121212121211111221211212122221112212222211211122122121222122211111111111111111111111111", "positions_angstrom": [[9.522, 5.212, 6.582], [1.116, 10.161, 7.792], [8.882, 2.516, 6.575], [0.305, 0.589, 12.154], [2.77, 6.05, 5.749], [3.669, 1.628, 18.634], [8.828, 3.955, 5.798], [6.67, 3.954, 9.148], [2.35, 8.626, 5.867], [1.227, 9.735, 6.203], [10.208, 7.712, 12.771], [8.785, 7.094, 10.65], [7.623, 1.512, 6.308], [4.23, 8.374, 10.136], [9.323, 7.994, 6.522], [3.487, 4.513, 9.28], [2.025, 3.406, 5.487], [4.542, 7.228, 9.032], [2.175, 1.933, 7.538], [3.455, 9.672, 10.752], [10.062, 2.923, 12.086], [2.116, 4.763, 10.074], [4.577, 0.018, 11.536], [5.944, 7.46, 8.214], [6.15, 8.318, 6.834], [1.835, 5.566, 17.045], [8.81, 6.992, 12.309], [9.903, 7.796, 9.656], [2.791, 0.142, 9.623], [8.635, 5.38, 7.949], [1.447, 2.0, 6.08], [7.088, 10.037, 10.856], [6.18, 2.021, 11.06], [1.852, 4.474, 15.795], [9.636, 4.431, 11.764], [1.533, 5.982, 10.951], [1.71, 0.561, 5.36], [4.244, 3.148, 9.68], [2.68, 6.58, 11.87], [3.375, 7.465, 6.318], [9.518, 6.581, 5.739], [6.088, 0.522, 11.742], [7.717, 8.217, 6.414], [4.497, 5.741, 9.614], [3.365, 7.484, 7.943], [2.111, 4.739, 6.463], [10.3, 1.656, 11.096], [8.258, 4.146, 8.925], [6.875, 0.624, 7.474], [3.033, 4.495, 7.759], [9.944, 7.774, 8.028], [7.799, 3.538, 15.676], [0.486, 5.272, 11.906], [5.924, 9.937, 6.926], [8.842, 2.826, 8.173], [0.762, 1.731, 9.77], [4.935, 7.755, 5.862], [0.576, 4.932, 6.962], [10.242, 9.147, 5.833], [9.659, 9.362, 10.089], [8.379, 10.375, 9.924], [5.785, 2.653, 9.616], [5.98, 1.523, 8.466], [8.854, 1.303, 10.483], [6.384, 7.243, 14.116], [9.05, 4.353, 10.278], [7.624, 7.685, 13.145], [1.67, 0.915, 8.69], [10.326, 1.927, 6.203], [8.086, 10.448, 8.319], [0.848, 7.178, 10.075], [2.428, 9.195, 11.931], [3.341, 9.581, 19.122], [5.941, 8.525, 15.017], [1.518, 4.736, 24.636], [1.335, 9.92, 18.801], [8.523, 6.181, 23.106], [8.532, 3.674, 20.318], [8.51, 8.989, 20.816], [10.189, 7.726, 20.498], [1.216, 3.716, 20.249], [1.646, 1.305, 20.937], [6.766, 2.345, 22.63], [10.316, 2.318, 20.512], [1.512, 2.292, 24.573], [0.28, 4.564, 15.248], [3.267, 3.588, 24.212], [1.577, 6.437, 20.962], [6.768, 3.595, 24.216], [3.317, 4.22, 19.092], [5.021, 9.986, 24.632], [3.31, 2.598, 20.386], [10.265, 7.588, 22.615], [3.311, 8.097, 20.597], [8.506, 1.162, 20.985], [1.407, 8.924, 20.629], [8.508, 10.352, 19.24], [5.162, 0.025, 19.111], [6.771, 10.315, 22.819], [8.524, 9.993, 24.63], [6.811, 2.552, 20.504], [3.271, 5.059, 22.82], [6.789, 9.262, 18.901], [6.766, 7.941, 20.544], [10.268, 10.314, 22.809], [4.97, 6.523, 20.966], [3.266, 2.338, 22.625], [10.244, 6.15, 19.101], [5.021, 0.93, 23.11], [10.271, 8.842, 24.198], [1.519, 0.926, 23.098], [10.26, 2.342, 22.619], [6.885, 1.297, 18.992], [0.224, 9.802, 14.667], [8.493, 6.409, 20.945], [8.519, 2.3, 24.582], [5.021, 6.177, 23.109], [6.778, 6.565, 19.09], [3.273, 8.84, 24.203], [6.781, 7.593, 22.624], [3.275, 7.586, 22.62], [3.273, 10.311, 22.812], [5.015, 4.738, 24.64], [3.29, 6.798, 19.009], [5.095, 9.086, 20.761], [1.521, 7.545, 24.568], [4.975, 1.244, 20.878], [1.633, 5.373, 19.242], [8.376, 5.309, 19.119], [8.531, 7.549, 24.581], [6.77, 5.066, 22.827], [5.099, 0.229, 16.919], [8.519, 0.934, 23.104], [1.52, 6.172, 23.102], [5.008, 5.374, 19.248], [5.014, 2.295, 24.586], [10.302, 0.96, 19.096], [5.026, 7.546, 24.579], [8.52, 4.743, 24.637], [10.27, 5.06, 22.816], [10.018, 8.936, 18.874], [6.776, 8.843, 24.208], [10.267, 3.589, 24.208], [1.522, 9.986, 24.623], [8.709, 5.678, 16.951], [6.596, 4.26, 18.277], [3.651, 1.78, 16.58], [6.051, 4.602, 16.308], [4.692, 5.931, 17.125], [5.206, 6.81, 13.08], [1.38, 0.575, 16.976], [5.01, 3.043, 15.894], [6.388, 0.494, 13.337], [3.063, 7.214, 16.935], [9.322, 4.153, 16.326], [3.01, 7.808, 15.033], [0.717, 9.361, 12.808], [6.699, 5.975, 15.056], [2.122, 3.036, 16.402], [8.658, 5.381, 12.655], [1.664, 8.436, 17.502], [5.21, 3.778, 20.579], [5.306, 10.363, 14.91], [10.372, 0.483, 16.007], [3.556, 0.736, 14.84], [3.392, 6.506, 13.635], [9.704, 3.522, 17.915], [8.993, 10.485, 16.967], [2.849, 4.9, 14.606], [10.001, 2.062, 15.442]]}, "structure_after_r2SCAN": {"cell_angstrom": [10.5, 10.5, 30.0], "elements": "Si O Si O O O O O O Si O O O O Si Si O Si O Si O O O O Si O Si Si O O Si O O Si Si Si O O O Si O Si O O O Si Si Si Si O O O O O O O O O O O Si Si O O Si O O Si O O O O O O O Hf Hf O O Hf O O O Hf O O Hf O Hf O O Hf O Hf O O Hf Hf O O Hf O O Hf O O O O Hf Hf Hf O O O O O Hf O Hf O O O O O O O O Hf Hf O O O Hf Hf Hf O O O O O O Hf Hf O O O Sn Sn O O O O O Sn Mo O Sn O O O O O Sn Mo O Sn O O O O", "tags": "00010100001101010001111001111001111101100101001000011001000111011110001111212111112121212121211111221211212122221112212222211211122122121222122211111111111111111111111111", "positions_angstrom": [[9.522, 5.212, 6.582], [1.116, 10.161, 7.792], [8.882, 2.516, 6.575], [0.419, 0.611, 12.114], [2.77, 6.05, 5.749], [4.051, 1.806, 18.449], [8.828, 3.955, 5.798], [6.67, 3.954, 9.148], [2.35, 8.626, 5.867], [1.227, 9.735, 6.203], [10.353, 7.718, 12.703], [8.868, 7.091, 10.612], [7.623, 1.512, 6.308], [4.287, 8.407, 10.108], [9.323, 7.994, 6.522], [3.494, 4.498, 9.274], [2.025, 3.406, 5.487], [4.542, 7.228, 9.032], [2.175, 1.933, 7.538], [3.524, 9.703, 10.726], [10.098, 2.945, 12.078], [2.112, 4.717, 10.051], [4.645, 0.054, 11.506], [5.944, 7.46, 8.214], [6.15, 8.318, 6.834], [2.244, 5.769, 16.843], [8.936, 7.03, 12.262], [9.971, 7.812, 9.638], [2.804, 0.159, 9.623], [8.635, 5.38, 7.949], [1.447, 2.0, 6.08], [7.116, 10.02, 10.787], [6.243, 2.041, 11.03], [2.221, 4.644, 15.628], [9.674, 4.455, 11.748], [1.579, 5.978, 10.897], [1.71, 0.561, 5.36], [4.252, 3.137, 9.675], [2.785, 6.571, 11.735], [3.375, 7.465, 6.318], [9.518, 6.581, 5.739], [6.169, 0.536, 11.675], [7.717, 8.217, 6.414], [4.491, 5.738, 9.604], [3.365, 7.484, 7.943], [2.111, 4.739, 6.463], [10.339, 1.677, 11.092], [8.258, 4.146, 8.925], [6.875, 0.624, 7.474], [3.033, 4.495, 7.759], [9.944, 7.774, 8.028], [8.169, 3.674, 15.459], [0.526, 5.297, 11.862], [5.924, 9.937, 6.926], [8.842, 2.826, 8.173], [0.764, 1.755, 9.742], [4.935, 7.755, 5.862], [0.576, 4.932, 6.962], [10.242, 9.147, 5.833], [9.722, 9.378, 10.076], [8.429, 10.373, 9.907], [5.794, 2.658, 9.605], [5.98, 1.523, 8.466], [8.888, 1.287, 10.512], [6.573, 7.336, 13.978], [9.042, 4.349, 10.283], [7.798, 7.851, 13.04], [1.67, 0.915, 8.69], [10.326, 1.927, 6.203], [8.086, 10.448, 8.319], [0.922, 7.188, 10.019], [2.549, 9.179, 11.925], [3.814, 9.769, 18.927], [6.048, 8.554, 14.925], [1.996, 4.969, 24.415], [1.813, 10.141, 18.614], [9.002, 6.414, 22.884], [8.983, 3.894, 20.077], [8.987, 9.203, 20.597], [10.656, 7.943, 20.27], [1.648, 3.937, 20.026], [2.11, 1.528, 20.724], [7.245, 2.578, 22.409], [10.762, 2.545, 20.298], [1.99, 2.526, 24.352], [0.668, 4.744, 15.05], [3.745, 3.821, 23.991], [2.054, 6.648, 20.735], [7.246, 3.828, 23.995], [3.767, 4.423, 18.907], [5.5, 10.22, 24.411], [3.756, 2.811, 20.187], [10.743, 7.821, 22.394], [3.788, 8.301, 20.381], [8.966, 1.393, 20.763], [1.874, 9.131, 20.418], [8.968, 10.57, 19.033], [5.623, 0.22, 18.924], [7.25, 10.548, 22.598], [9.002, 10.226, 24.409], [7.267, 2.767, 20.286], [3.75, 5.292, 22.599], [7.255, 9.464, 18.69], [7.24, 8.146, 20.32], [10.746, 10.547, 22.588], [5.437, 6.747, 20.74], [3.744, 2.571, 22.403], [10.699, 6.357, 18.866], [5.5, 1.163, 22.889], [10.75, 9.075, 23.977], [1.997, 1.16, 22.876], [10.738, 2.575, 22.397], [7.331, 1.503, 18.781], [0.449, 9.842, 14.611], [8.962, 6.628, 20.713], [8.998, 2.533, 24.361], [5.5, 6.41, 22.888], [7.241, 6.759, 18.865], [3.751, 9.073, 23.981], [7.26, 7.826, 22.402], [3.753, 7.82, 22.399], [3.752, 10.544, 22.591], [5.494, 4.972, 24.419], [3.762, 6.996, 18.788], [5.576, 9.303, 20.561], [1.999, 7.778, 24.347], [5.435, 1.473, 20.66], [2.087, 5.579, 19.028], [8.841, 5.519, 18.875], [9.009, 7.782, 24.36], [7.249, 5.299, 22.606], [5.466, 0.394, 16.753], [8.997, 1.167, 22.883], [1.999, 6.406, 22.88], [5.464, 5.577, 19.032], [5.492, 2.528, 24.365], [10.774, 1.17, 18.906], [5.505, 7.779, 24.358], [8.999, 4.976, 24.416], [10.748, 5.293, 22.595], [10.495, 9.153, 18.648], [7.255, 9.076, 23.987], [10.745, 3.822, 23.987], [2.0, 10.22, 24.402], [9.115, 5.862, 16.709], [7.024, 4.443, 18.044], [3.97, 1.946, 16.415], [6.419, 4.688, 16.099], [5.094, 6.073, 16.908], [5.43, 6.894, 12.907], [1.74, 0.761, 16.767], [5.351, 3.152, 15.69], [6.567, 0.511, 13.241], [3.501, 7.396, 16.722], [9.692, 4.32, 16.099], [3.203, 7.937, 14.815], [0.827, 9.377, 12.752], [7.007, 6.074, 14.854], [2.468, 3.228, 16.289], [8.734, 5.436, 12.648], [2.153, 8.653, 17.313], [5.687, 4.006, 20.365], [5.508, 10.423, 14.805], [10.712, 0.666, 15.839], [3.792, 0.847, 14.729], [3.609, 6.633, 13.439], [10.101, 3.687, 17.676], [9.329, 10.77, 16.833], [3.239, 4.998, 14.434], [10.41, 2.221, 15.174]]}, "run_times": ["melt and quench of 2 cells with the learned potential PET-MAD, 64 runs (170 atoms): 3,435 to 5,877 s each on 4 vCPUs (AMD EPYC, Intel Xeon).", "r²SCAN relaxation, 128 runs (170 atoms): 149 to 1,060 s each on 16 vCPUs (AMD EPYC, Intel Xeon).", "HSE06 single point, 3 runs (170 atoms): 478 to 799 s each on 16 vCPUs (AMD EPYC, Intel Xeon)."]}